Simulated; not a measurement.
{"fragment": "SiH2Cl2", "formula": "SiH2Cl2", "covered_by": "PF3*, 2 in the cell, or 1.7 a nm²", "face": "NiSi₂(111)", "about": "Part of a network of reactions for the thermal atomic layer deposition of NiSi2 on itself. The slab was cut from the crystal at rev-vdW-DF2's lattice (a = 5.437 Å), and is 10.9 Å thick, with its lowest 50% of atoms held and Si outermost. In rev-vdW-DF2 it had the lowest surface energy of 18 endings of 9 low-index faces that aren't polar, each in its smallest cell, at chemical potentials midway between those of the film's equilibria with its two neighbouring solids. In rev-vdW-DF2's tests of this slab with Cl, CO and an adatom, a finer k-mesh than the energies' moved an energy of adsorption by up to 0.02 eV (2.5%), a wider cell (where the site was the same) by 0.009 eV (1.1%), and more held layers by 0.01 eV (1.2%), where the percentages are of those energies' mean size.", "method": "Plane-wave PAW DFT in our DFT code. rev-vdW-DF2 made the structures and vibrations, from starts that learned potentials proposed, and r²SCAN+rVV10, optB88-vdW and RPBE are single points on those structures. optB88-vdW is close kin to rev-vdW-DF2, so their agreement shows little. RPBE has no dispersion, so it binds large fragments too weakly, to the slab and to each other. A star marks what is adsorbed. Energies are electronic, with no zero-point energy unless they say so. PET-MAD ran with D3 dispersion. The slab is Ni36Si72, with its lowest 54 atoms held, in a cell of 1.15 nm² by 30 Å, with a dipole correction. Its k-mesh is 2×2 shifted for structures and 3×3 shifted for energies, which are extrapolated from a Gaussian smearing of 0.2 eV. Each energy had a search for lower electronic states. rev-vdW-DF2's also tested for a magnet, and the other methods have spin only where it found one. In a bond or a structure the slab's atoms are marked (s) and the layer's (l), and z is from the slab's highest atom under the layer alone. Atoms count as bonded within 1.22 times the sum of their covalent radii plus 0.1 Å, and hollows of different stacking aren't told apart. Wavenumbers are with the slab held still, so by the reduced mass the stretch of a bond to one of its atoms is too low, by up to about half where that atom is much the lighter. The layer is held still too, so the stretch of a heavy atom's bond to one of its light atoms can be several times too low. The layer's copies are spectators, and whatever the equation names is added to them. Every structure has that same count, which stay whole on the slab but are arranged anew, and its energy is taken against the layer alone, as its own search arranged it, which needn't be the lowest way. What is added can squeeze the spectators into the rest of a small cell, which can cost more than on a wide face at this coverage. Only a metal atom that is added, bare or in a complex, may bond to spectators, and not if one of its ligands is their like. Any other bond to one counts as another species, and so as another step. Whether such a layer would form, or last at a process's temperature, isn't tested here.", "the_layer_alone_in_rev-vdW-DF2": {"copies_by_their_bonds": {"P to 1 Si": 2}}, "known_errors": ["Against 9 binding energies of H, O and small molecules on Ru, Rh and Ir, derived from measurements, the mean absolute error was 0.33 eV (29% of the mean size) in rev-vdW-DF2, 0.49 (43%) in r²SCAN+rVV10, 0.33 (29%) in optB88-vdW and 0.29 (25%) in RPBE. In rev-vdW-DF2, all of them were too strong. RPBE's error is mostly that of NH₃ and two alkanes, which it binds too weakly or not at all. In rev-vdW-DF2, 7 differences between them of over 0.2 eV (0.61 on average) were 25% off, and 100% had the right sign. So rev-vdW-DF2 missed our pass mark (0.2 eV and 25%, with differences under 50% off and 85% right in sign). Trends between faces are barely tested. No measured case had a halogen, a precursor or a large ligand, or was on Mo or a compound.", "That check is of clean faces. Among spectators only two values were checked, water's binding among O on Ru and CO's barrier to burning among O on Rh (with 0.44 of a layer, against the measured 0.5), and the mean absolute error was 0.18 eV (20% of the mean size) in rev-vdW-DF2, 0.33 (37%) in r²SCAN+rVV10, 0.18 (21%) in optB88-vdW and 0.27 (30%) in RPBE. These are too few for a pass.", "A lower arrangement may exist. A fragment that is no step's reactant has seldom had such a start.", "Of 161 random states and tops on covered faces, a search twice as long from another seed found one lower by over 0.1 eV for 29 (18%), by 1.12 eV at most, and only a higher one for 25. It found one for 1 of the 2 that had none.", "In 14 random cases with no spin in the narrower cells, VASP's r²SCAN+rVV10 gave the saddles' heights over their two ends within 0.008 eV of this program's on average (1.0% of their mean size), and 0.04 eV at worst."], "search": "The learned potential PET-MAD relaxed 56 starts, and then 32 changes to the lowest. The starts brought the free molecule down onto the layer or into a hole in it, or took its poses from the clean face, so a lower form may lie behind a barrier. Another learned potential relaxed the lowest again. DFT relaxed 5 of the proposed structures.", "reaction": "SiH2Cl2(g) → SiH2Cl2*", "its_energy_eV": {"covered": {"rev-vdW-DF2": -0.4, "r²SCAN+rVV10": -0.37, "optB88-vdW": -0.53, "RPBE": 0.22, "range": "0.75 eV, 197% of their mean size (0.16 eV without RPBE)", "signs": "differ, but only by RPBE's"}, "clean": {"rev-vdW-DF2": -0.36, "r²SCAN+rVV10": -0.37, "optB88-vdW": -0.45, "RPBE": 0.19}}, "rise_from_the_clean_face_eV": {"rev-vdW-DF2": -0.04, "r²SCAN+rVV10": 0.0, "optB88-vdW": -0.08, "RPBE": 0.03, "range": "0.11 eV, of values near zero (0.08 eV without RPBE)", "signs": "too near zero to tell"}, "in_rev-vdW-DF2": {"bonded": "it lies clear of the slab", "bonded_on_the_clean_face": "no bond to the slab", "bonds_to_the_slab_Å": "none, and the nearest contact is 3.27 Å", "own_bonds_Å": {"Cl1–Si2": 2.06, "Si2–H3": 1.48, "Si2–H4": 1.48, "Si2–Cl5": 2.06}, "bader_charge_e": -0.04, "bader_charges_e": {"Cl1": -0.76, "Si2": 2.74, "H3": -0.64, "H4": -0.63, "Cl5": -0.76}, "work_function_eV": {"the_layer_alone": 4.33, "with_it": 4.26}, "wavenumbers_cm-1": "16 23 27 41 43 86 177 494 546 571 674 824 908 2194 2219", "to_the_nearest_spectators_Å": ["H3–F(l) 2.68", "Cl1–F(l) 4.11"], "structure_Å": "Cl1 0.00 0.00 3.21; Si2 1.70 -1.11 3.58; H3 1.71 -2.26 2.66; H4 1.70 -1.49 5.01; Cl5 3.38 0.03 3.22; F(l) 1.68 -4.87 3.25; F(l) -2.89 -2.92 2.99"}, "doubts": ["Some of these results are doubtful; see the notes after them."], "notes_on_the_results": {"doubts": ["In rev-vdW-DF2 1 of 5 starts of SiH2Cl2* didn't stay as they were. The lowest of those bonded to a spectator, or changed or pushed off one, 0.17 eV below the given state, which may be short-lived."]}, "run_times": ["a search for a fragment's layers with the learned potential PET-MAD (144 atoms): 3,262 s on 16 vCPUs (AMD EPYC).", "anneals by molecular dynamics, and relaxations with a learned potential, and not DFT (116 atoms): 118 s on one shared H100.", "relaxations with a learned potential, and not DFT, 2 runs (116 to 121 atoms): 1 to 2 s each on one shared H100.", "rev-vdW-DF2 relaxation of a slab in our DFT code, 9 runs (116 to 121 atoms): 98 to 579 s each on 16 vCPUs (AMD EPYC, Intel Xeon).", "rev-vdW-DF2 single point on a slab in our DFT code, with a search for lower electronic states, 4 runs (116 to 121 atoms): 29 to 537 s each on 16 vCPUs (AMD EPYC, Intel Xeon).", "a search for a fragment's poses with the learned potential PET-MAD (113 atoms): 754 s on 16 vCPUs (AMD EPYC).", "a search for a fragment's poses among spectators with the learned potential PET-MAD (121 atoms): 851 s on 16 vCPUs (Intel Xeon).", "r²SCAN+rVV10 single point on a slab in our DFT code, with a search for lower electronic states, 2 runs (116 to 121 atoms): 179 to 519 s each on 16 vCPUs (AMD EPYC, Intel Xeon).", "optB88-vdW single point on a slab in our DFT code, with a search for lower electronic states, 2 runs (116 to 121 atoms): 109 to 127 s each on 16 vCPUs (Intel Xeon).", "RPBE single point on a slab in our DFT code, with a search for lower electronic states, 2 runs (116 to 121 atoms): 65 to 116 s each on 16 vCPUs (Intel Xeon).", "rev-vdW-DF2 force constants of an adsorbate by finite differences in our DFT code (121 atoms): 702 s on 16 vCPUs (Intel Xeon)."]}